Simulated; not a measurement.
{"formula": "CeFe4P12", "space_group": "Im-3", "property": "the elastic constants, and the bulk, shear and Young's moduli", "method": {"name": "small strains, starting from the crystal as relaxed in rev-vdW-DF2", "program": "VASP 6.6.1", "run_in": "rev-vdW-DF2", "as_run": ["VASP strained the relaxed crystal, in rev-vdW-DF2."], "in_general": "The cell is strained slightly along each independent direction, its atoms are relaxed, and the elastic constants are read from the stresses, in the ground state's own method and magnetic order. The moduli are Hill's means for a dense polycrystal at 0 K. They say how a perfect crystal gives at first, and nothing of when it yields or breaks. Our DFT code, VASP or ABINIT gives the forces and stresses, and our own scripts fit the constants to them. Outside our DFT code they also relax the atoms, and they correct VASP's stress for its cutoff."}, "notes": ["VASP strained the relaxed crystal, in rev-vdW-DF2."], "values": {"bulk_modulus_in_GPa": 163, "shear_modulus_in_GPa": 136, "Young's_modulus_in_GPa": 319}, "structure": {"cell": {"a": 7.775}, "sites": [["Ce", "2a", 0, 0, 0], ["Fe", "8c", 0.25, 0.25, 0.25], ["P", "24g", 0, 0.1518, 0.3503]], "relaxed_in": "rev-vdW-DF2", "starting_structure": "a calculated one from the Materials Project"}, "notes_on_the_results": {"notes": ["Elastic constants in GPa (atoms relaxed under strains of about 1%): C₁₁ = 359, C₁₂ = 64.4, C₄₄ = 129.", "A polycrystal, by Hill's mean: bulk modulus 163 GPa, shear modulus 136 GPa, Young's modulus 319 GPa, Poisson's ratio 0.17."]}, "run_times": {"this_calculation": ["The learned potential PET-OMat, finite-difference Hessian to precondition DFT's relaxation, 2 runs (17 atoms): 12 s each on 4 vCPUs (Intel Xeon).", "VASP, rev-vdW-DF2 relaxation in a fixed cell for the elastic constants, 2 runs (17 atoms, 9×9×9 k-mesh, 3 steps): 34 to 85 min each on 32 vCPUs (AMD EPYC).", "Together these used 63 vCPU-hours."]}}